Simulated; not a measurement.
{"defect": "a vacancy of O", "passivant": "N", "place": "2.0 Å into the amorphous Al₂O₃ from interface 2, amorphous InGaZnO₄ over amorphous Al₂O₃", "stack": "amorphous Al₂O₃ on amorphous InGaZnO₄", "series": ["the passivants of one O vacancy (at O73, a vacancy of O) in a stack of amorphous Al₂O₃ on amorphous InGaZnO₄, by the passivant", "N at the O vacancy of amorphous Al₂O₃ in a stack of amorphous Al₂O₃ on amorphous InGaZnO₄, by its depth at interface 2, amorphous InGaZnO₄ over amorphous Al₂O₃"], "model": "The clean cell has 270 atoms and is 11.0 × 11.0 Å in the plane. It repeats 14 Å of amorphous InGaZnO₄ and 11 Å of amorphous Al₂O₃, with no vacuum. The periodic stack has 14 Å of amorphous InGaZnO₄ and 11 Å of amorphous Al₂O₃, with two abrupt interfaces and no hydrogen. Both glasses were melted and quenched together, with walls to keep their cations from mixing, on the learned potential NEP89, and then annealed on the learned potential PET-MAD, while a restraint kept the layers from polarising along the normal. This one was chosen from 8 that r²SCAN relaxed, by their energies, gaps, built-in fields and odd coordinations. r²SCAN aged it by keeping whichever of 630 local disturbances lowered it, and relaxed its atoms and its period at a fixed area. The disorder of so small a cell leaves a built-in field of about 0.4 V/nm in the amorphous InGaZnO₄, in r²SCAN. It is one model of many possible local structures.", "method": "Plane-wave PAW DFT in our DFT code, with waves that fade out about a cutoff of 510 eV and end at 561, the one k-point (¼, ¼, ¼) and 0.01 eV of Gaussian smearing. The meta-GGA r²SCAN and the screened hybrid HSE06 each relaxed all the atoms, at a fixed lattice. The learned potential PET-MAD, which knows no charge, relaxed 44 starts of the bare defect and 98 with the passivant, and proposed their forms. Rough neutral single points, and then the relaxed states' orbitals, suggested which charges could be stable with the Fermi level between about 0.0 and 4.2 eV on HSE06's scale below. No charge past ±4 was tried, nor past ±2 in a cell that differs from the clean one only by an O atom or an added H. This case is an exception, as its search went on to +5. r²SCAN relaxed the likeliest forms, and any that were built by rule, with the charge +2, +1 or 0 when bare and +3, +2, +1, 0 or −1 with the passivant. In each charge that the bare defect or the passivated one held, it also relaxed any new form among the lowest two that another learned potential found from those forms and 32 or more distortions. For the bare and the passivated defect that search had two rounds, whose starts and forms are counted together, repeats included. The second had more and other distortions, and handed up to twice as many forms to r²SCAN. HSE06 relaxed the lowest of them, and further starts. Each charge's lowest state was then solved again with a free spin and a search for lower electronic states. A charge counts only if it stays at the defect, and its periodic images are removed by this study's own solution of Komsa and Pasquarello's model for layered dielectrics. The single points are only of the charges that HSE06 holds. So small a cell can't show a shallow level. A layer's band edges are calculated apart, in the same functional on a k-mesh, and lined up by the potential at its inner atoms. They are the bulk material's, and lack a thin layer's confinement, though a monolayer's are those of the lone sheet. A crystal's have r²SCAN's shift from spin–orbit coupling, which nothing else has, and a glass's lie in the tails of its bands. No energy has vibrations or temperature.", "known_errors": "Against 10 measured activation energies of H₂'s reaction with dangling bonds and of the H's loss, with zero-point terms, HSE06 was 0.35 eV off on average (16% of their size). That missed our marks, but beat predicting no change between like cases. The others' mean misses were: HISS 0.36 eV (17%), r²SCAN 0.39 eV (18%). At the Si and Ge of a channel, its barriers counted from H₂ in the gas were on average 0.33 eV too low (21%), and its energies to free an H atom 0.48 eV too high (18%). Some of the measured barriers count from H₂ dissolved in the oxide, which could move that first error by 0.1 eV (6%) either way. Those are all in Si, SiGe, SiC or SiO₂, and no other material's, passivant's or step's energy was checked. r²SCAN's anharmonic X–H stretches were on average 2.6% from 12 measured ones, some of them on free surfaces. That failed our check, as it did no better between like cases than predicting no change. Against 10 measured levels of dangling bonds at Si and SiC under SiO₂, HSE06 was 0.58 eV off on average (28% of the gap). That failed our check, as it did no better between like cases than predicting no change. On Si its +1/0 levels were on average 0.31 eV too low (28%), and its 0/−1 levels 0.13 eV too high (12%). On SiC those of a C adatom over a second-layer C, which may not be the measured centre, were 2.01 eV too high (62%). Against 46 measured levels of main-group defects in bulk crystals, placed in the middle of such stacks' channels, HSE06 gave a value for 43, and was 0.13 eV off on average (7% of the gap). That missed our marks, but beat predicting no change between like cases. Against 24 measured levels of transition metals placed likewise, HSE06 was 0.18 eV off on average (13% of the gap). That passed our check. Against 9 measured levels in insulators, which are less surely assigned, HSE06 gave a value for 7, and was 0.54 eV off on average (8% of the insulator's calculated gap), mostly too low. That missed our marks, but beat predicting no change between like cases. Against 36 measured valence offsets at insulators, HSE06 was 0.73 eV off on average (36% of their size), mostly too low. That missed our marks, but beat predicting no change between like cases. HSE06's isotropic hyperfine couplings were a median of 22% from 9 measured ones. That missed our marks, but beat predicting no change between like cases. This stack's HSE06 barrier for holes from amorphous InGaZnO₄ into amorphous Al₂O₃, as a mean over its interfaces, is 1.21 eV (127%) under one laboratory's measurement, and has the opposite sign, so which side's band edge is the higher is probably wrong here. A 4×4 k-mesh moved r²SCAN's formation energies of seven defects by up to 0.03 eV (about 1%) in a stack on Si that is 12 Å wide, and a Si vacancy's by 0.18 eV (about 5%) in one of 11 Å. The search for forms had one round unless the method says two, and it can miss a lower one, above all in a glass. After one round, a harder search put some charge over 0.1 eV lower in r²SCAN in 18 of 70 random defects, by 0.55 eV on average (19% of those formation energies) and up to 1.3. After two, a third round did so in 8 of 50 others, by 0.47 eV on average (23% of those formation energies) and up to 1.0. A state with fewer than two unpaired electrons had our DFT code's light search for lower electronic states, and its standard one lowered none of 180 such states. In 139 defects, VASP's r²SCAN levels on the same structures differed by 0.02 eV on average (0.8% of the first layer's HSE06 gap). In 73 cases drawn at random, a wider search from another seed found a passivated form over 0.1 eV lower in r²SCAN for 21, by up to 3.44 eV (74% of its binding energy). In 69 cases, VASP's r²SCAN binding energy on the same structures differed by 0.03 eV on average (0.5%).", "notes": ["In HSE06's charge +4 the passivant has left the vacancy's neighbours, and bonds only to O89 and O135. That charge's energies and levels are those of the open vacancy with the passivant beside it.", "In HSE06 the valence band of amorphous Al₂O₃ reaches into the gap of amorphous InGaZnO₄, to 0.20 eV, so a level or a Fermi level under that lies in that band.", "At a level outside the gap of amorphous InGaZnO₄, one of the two charges would in time give its carrier to those bands. It stays at the defect here, since this thin cell's gap is wider or its own atoms hold it.", "Bare: No vacancy was annealed. An ionic glass can close up around an ionised one, so charge +2 may reach lower forms, which would raise its levels. In two bulk cells of amorphous IGZO, anneals gained 0.5 to 0.9 eV, though much of that may have been the glass's own ageing.", "Bare: The defect may have further levels in its own layer's wider gap, since a charge whose orbital lies in the bands of amorphous InGaZnO₄ can't be kept on it here.", "With the passivant: In HSE06 these atoms have left their sites in the clean stack, by up to 1.7 Å: in charge +5, Zn46, O135 and Al160; in charge +4, Zn46 and Al160. The energies and levels of such a charge include that rearrangement.", "With the passivant: In HSE06's charge +5 and +4 the stack has rebonded well beyond the defect, and an atom over 5 Å away has moved by over 1 Å. Its energy and levels include that rearrangement.", "With the passivant: In HSE06 the far atoms' potential fits the model of charge +5 and +4 poorly, so its correction is less sure.", "With the passivant: The defect may have further levels in its own layer's wider gap, since a charge whose orbital lies in the bands of amorphous InGaZnO₄ can't be kept on it here.", "With the passivant: A level within about 1 eV of an edge of amorphous Al₂O₃ may be that of a carrier which the glass traps by itself, beside the defect.", "With the passivant: In charge +4 it lies 1.0 Å into the amorphous Al₂O₃ from interface 2, amorphous InGaZnO₄ over amorphous Al₂O₃.", "Bare: In a separate study, in a cell of twice the area, charge +1 didn't stay at the defect or gave no result, so it may be bound only by the small cell.", "Bare: In HSE06's charge +2 the atoms that have moved or rebonded reach nearly or right across the cell, so that form may need its own periodic images. "], "conventions": "Edges, levels and orbitals count from each functional's own valence edge of amorphous InGaZnO₄, where that layer comes nearest to the bare defect. A built-in field makes that edge vary with depth, which moves any energy that changes the charge. A binding energy is what it takes to remove the passivant, and a reaction energy is negative where passivation gives energy off. An energy at an edge or at mid-gap has the Fermi level there in amorphous InGaZnO₄, and each defect in its lowest held charge. Atoms keep their numbers in the clean stack, added ones follow those, and z runs across the layers. Each near atom is at its periodic image nearest the defect, so a bond may cross the cell's edge. An IAO charge is an atom's charge in our DFT code's intrinsic atomic orbitals.", "band_edges_eV": {"HSE06": {"amorphous InGaZnO₄": {"valence": 0.0, "conduction": 2.62}, "amorphous Al₂O₃": {"valence": 0.2, "conduction": 5.64}}, "HISS": {"amorphous InGaZnO₄": {"valence": 0.0, "conduction": 3.55}, "amorphous Al₂O₃": {"valence": 0.14, "conduction": 6.64}}, "TASK": {"amorphous InGaZnO₄": {"valence": 0.0, "conduction": 2.47}, "amorphous Al₂O₃": {"valence": 0.1, "conduction": 6.22}}, "r²SCAN": {"amorphous InGaZnO₄": {"valence": 0.0}, "amorphous Al₂O₃": {"valence": 0.17, "conduction": 4.55}}}, "binding_energy_eV": {"against a free N atom": {"with both in charge +1": {"HSE06": 4.59, "HISS": 4.48, "r²SCAN": 4.54}, "with both in charge 0": {"HSE06": 5.51, "HISS": 5.69, "r²SCAN": 5.68}, "at the valence edge": {"HSE06": 5.53, "HISS": 6.71}, "at mid-gap": {"r²SCAN": 1.44}, "at the conduction edge": {"r²SCAN": 2.78}}}, "reaction_energy_at_mid-gap_eV": {"exchanging atoms with N₂ molecules": {"HSE06": 3.04, "HISS": 2.96, "r²SCAN": 3.35}, "from NH₃, giving off 3/2 H₂": {"HSE06": 4.16, "HISS": 4.18, "r²SCAN": 4.34}}, "effect on the gap of amorphous InGaZnO₄": {"bare, it has the charge +2 across the gap, as a fixed charge or an ionised donor; with the passivant, it has a deep level in the gap, but in charge +4 the passivant has left the vacancy, though the search didn't reach charge +7, which may be lower": ["HSE06", "HISS", "TASK"], "bare, it has the charge +2 across the gap, as a fixed charge or an ionised donor; with the passivant, it has a deep level in the gap, though the search didn't reach charge +7, which may be lower": ["r²SCAN"]}, "lowest_held_charges_as_the_Fermi_level_rises_through_that_gap": {"bare": {"HSE06": ["+2"], "HISS": ["+2"], "TASK": ["+2"], "r²SCAN": ["+2"]}, "passivated": {"HSE06": ["+5", "+4", "+1", "0"], "HISS": ["+5", "+4", "+1", "0", "−1"], "TASK": ["+5", "+4", "+1", "0", "−1"]}}, "charge_transition_levels_eV": {"bare": {"+2/+1, which are never the lowest together in HSE06": {"HSE06": 4.83, "HISS": 5.49, "TASK": 4.2, "r²SCAN": 3.86}, "+2/0": {"HSE06": 3.85, "HISS": 4.53, "TASK": 3.24, "r²SCAN": 2.96}, "+1/0, which are never the lowest together in HSE06": {"HISS": 3.57, "TASK": 2.27, "r²SCAN": 2.06}}, "passivated": {"+5/+4": {"HSE06": 1.05, "HISS": 1.43, "TASK": 0.05}, "+4/+1": {"HSE06": 1.58, "HISS": 2.1, "TASK": 0.52}, "+3/+2, which are never the lowest together in HSE06": {"HSE06": 0.52, "HISS": 1.02, "TASK": -0.35}, "+2/+1, which are never the lowest together in HSE06": {"HSE06": 1.32, "HISS": 1.88, "TASK": 0.39, "r²SCAN": 0.44}, "+1/0": {"HSE06": 1.95, "HISS": 2.35, "TASK": 0.92, "r²SCAN": 0.92}, "0/−1": {"HSE06": 2.67, "HISS": 3.37, "TASK": 1.78, "r²SCAN": 1.84}}}, "agreement_of_the_functionals": "r²SCAN never ran the charge that HSE06 has lowest at mid-gap, so their values there can't be compared.", "bare_at_mid-gap_in_HSE06": [{"charge": "+2", "net_spin_moment_mu_B": 0, "atoms": [{"atom": "Al160", "bonds_angstrom": {"O244": 1.774, "O89": 1.788, "O194": 1.788, "O97": 1.849}, "bond_angles_degrees": [92.7, 92.8, 105.6, 112.4, 119.3, 131.1], "iao_charge": 1.37, "iao_charge_in_the_clean_stack": 1.34}, {"atom": "Al166", "bonds_angstrom": {"O209": 1.701, "O139": 1.724, "O208": 1.763, "O108": 1.91}, "bond_angles_degrees": [87.8, 100.0, 111.9, 112.9, 120.6, 121.5], "iao_charge": 1.35, "iao_charge_in_the_clean_stack": 1.33}, {"atom": "In22", "bonds_angstrom": {"O231": 2.038, "O203": 2.063, "O131": 2.137, "O64": 2.166, "O77": 2.243}, "iao_charge": 1.24, "iao_charge_in_the_clean_stack": 1.23}, {"atom": "O65", "bonds_angstrom": {"Ga19": 1.821, "Zn46": 1.867, "In35": 2.245}, "bond_angles_degrees": [105.9, 126.1, 127.9], "iao_charge": -0.98, "iao_charge_in_the_clean_stack": -0.95}, {"atom": "In39", "bonds_angstrom": {"O218": 2.061, "O102": 2.063, "O70": 2.092, "O261": 2.225, "O117": 2.325}, "iao_charge": 1.25, "iao_charge_in_the_clean_stack": 1.25}, {"atom": "O72", "bonds_angstrom": {"Ga1": 1.837, "Ga2": 1.875, "In21": 2.373}, "bond_angles_degrees": [111.2, 116.5, 117.4], "iao_charge": -0.8, "iao_charge_in_the_clean_stack": -0.8}, {"atom": "Zn46", "bonds_angstrom": {"O65": 1.867, "O114": 1.878, "O136": 2.078}, "bond_angles_degrees": [87.9, 122.4, 138.5], "iao_charge": 1.53, "iao_charge_in_the_clean_stack": 1.54}, {"atom": "O92", "bonds_angstrom": {"Al187": 1.762, "Al143": 1.888, "Ga9": 1.985}, "bond_angles_degrees": [93.2, 123.1, 132.2], "iao_charge": -0.88, "iao_charge_in_the_clean_stack": -0.93}], "distances_across_the_defect_angstrom": {"Al160–Al166": 5.33}, "new_bonds_angstrom": {"In21–O72": 2.37, "In39–O117": 2.33, "O86–Al185": 2.0, "O97–Al160": 1.85, "O108–Al166": 1.91, "Al146–O213": 2.24, "Al165–O269": 1.93, "Al187–O249": 1.87}, "broken_bonds_angstrom": {"In22–O65": 2.9, "In39–O72": 3.14, "Zn46–O92": 2.82, "O97–Al187": 2.97, "Al162–O269": 2.8, "Al165–O222": 2.57}, "largest_move_of_a_host_atom_angstrom": {"within 5 Å": 1.24, "beyond": 0.67}, "included_correction_for_periodic_images_eV": 0.33}], "passivated_in_HSE06": [{"charge": "+5", "net_spin_moment_mu_B": 0, "atoms": [{"atom": "N271", "bonds_angstrom": {"O135": 1.224, "O89": 1.264}, "bond_angles_degrees": [116.1], "iao_charge": 0.38}, {"atom": "Ga5", "bonds_angstrom": {"O257": 1.815, "O121": 1.83, "O96": 1.892, "O89": 1.941}, "bond_angles_degrees": [86.4, 100.7, 107.6, 114.6, 115.7, 128.8], "iao_charge": 1.07, "iao_charge_in_the_clean_stack": 1.09}, {"atom": "O135", "bonds_angstrom": {"N271": 1.224}, "iao_charge": -0.31, "iao_charge_in_the_clean_stack": -0.86}, {"atom": "Ga9", "bonds_angstrom": {"O128": 1.844, "O93": 1.845, "O92": 1.91, "O252": 1.95}, "bond_angles_degrees": [88.8, 99.7, 101.4, 106.7, 118.2, 132.8], "iao_charge": 1.09, "iao_charge_in_the_clean_stack": 1.07}, {"atom": "O89", "bonds_angstrom": {"N271": 1.264, "Ga5": 1.941}, "bond_angles_degrees": [123.3], "iao_charge": -0.33, "iao_charge_in_the_clean_stack": -0.79}, {"atom": "O97", "bonds_angstrom": {"Al160": 1.779, "Al170": 1.792, "Al165": 1.894}, "bond_angles_degrees": [87.4, 95.4, 142.5], "iao_charge": -0.9, "iao_charge_in_the_clean_stack": -0.84}, {"atom": "In22", "bonds_angstrom": {"O203": 2.007, "O64": 2.07, "O231": 2.118, "O131": 2.15, "O77": 2.336}, "iao_charge": 1.21, "iao_charge_in_the_clean_stack": 1.23}, {"atom": "O65", "bonds_angstrom": {"Ga19": 1.813, "Zn46": 1.903, "Zn55": 2.23, "In35": 2.246}, "bond_angles_degrees": [94.8, 95.2, 103.3, 113.1, 124.9, 126.5], "iao_charge": -0.99, "iao_charge_in_the_clean_stack": -0.95}], "new_bonds_angstrom": {"Ga9–O252": 1.95, "Ga15–O128": 2.2, "In21–O72": 2.3, "In37–O218": 2.38, "In39–O117": 2.22, "Zn46–O77": 2.05, "Zn46–O231": 2.15, "Zn49–O88": 2.06, "Zn51–O232": 2.13, "Zn55–O65": 2.23, "O89–N271": 1.26, "O97–Al160": 1.78, "O108–Al166": 2.04, "O125–Al142": 1.97, "O135–N271": 1.22, "Al146–O213": 2.05, "Al160–O222": 1.81, "Al163–O254": 2.26, "Al165–O269": 1.93, "Al167–O200": 2.12, "Al177–O197": 1.83, "Al181–O267": 1.88, "Al187–O249": 1.85}, "broken_bonds_angstrom": {"Ga5–O135": 3.01, "Ga9–O89": 3.65, "Ga9–O97": 2.67, "In22–O65": 3.5, "In32–O135": 2.58, "In37–O100": 2.63, "In39–O72": 3.22, "Zn46–O92": 4.02, "Zn46–O136": 3.41, "Zn49–O80": 2.72, "Zn51–O252": 2.52, "O89–Al143": 2.75, "O89–Al160": 2.91, "O97–Al187": 3.1, "O135–Al181": 2.79, "Al142–O197": 3.17, "Al152–O267": 2.63, "Al162–O269": 3.23, "Al165–O222": 2.98, "Al168–O250": 2.58, "Al184–O200": 2.71}, "largest_move_of_a_host_atom_angstrom": {"within 5 Å": 1.75, "beyond": 1.64}, "localised_orbitals": [{"eV": 3.15, "spin": "both", "filling": 0.0, "share_on_the_near_atoms": 0.91, "largest_shares": {"N271": 0.46, "O135": 0.21, "O89": 0.16}}], "included_correction_for_periodic_images_eV": 1.33}, {"charge": "+4", "net_spin_moment_mu_B": 1, "atoms": [{"atom": "N271", "bonds_angstrom": {"O89": 1.32, "O135": 1.422}, "bond_angles_degrees": [104.1], "iao_charge": 0.13}, {"atom": "Ga5", "bonds_angstrom": {"O257": 1.833, "O121": 1.849, "O96": 1.912, "O89": 1.954}, "bond_angles_degrees": [86.8, 105.5, 106.9, 110.7, 110.9, 132.3], "iao_charge": 1.07, "iao_charge_in_the_clean_stack": 1.09}, {"atom": "O135", "bonds_angstrom": {"N271": 1.422, "Al181": 1.808, "In32": 2.31}, "bond_angles_degrees": [98.0, 118.7, 129.5], "iao_charge": -0.53, "iao_charge_in_the_clean_stack": -0.86}, {"atom": "Ga9", "bonds_angstrom": {"O128": 1.851, "O93": 1.855, "O92": 1.91, "O252": 1.958}, "bond_angles_degrees": [87.5, 99.0, 102.0, 106.0, 116.6, 135.2], "iao_charge": 1.08, "iao_charge_in_the_clean_stack": 1.07}, {"atom": "O89", "bonds_angstrom": {"N271": 1.32, "Ga5": 1.954}, "bond_angles_degrees": [100.9], "iao_charge": -0.4, "iao_charge_in_the_clean_stack": -0.79}, {"atom": "O97", "bonds_angstrom": {"Al160": 1.799, "Al170": 1.805, "Al165": 1.921}, "bond_angles_degrees": [87.1, 94.8, 140.2], "iao_charge": -0.9, "iao_charge_in_the_clean_stack": -0.84}, {"atom": "In22", "bonds_angstrom": {"O203": 2.01, "O64": 2.075, "O231": 2.132, "O131": 2.167, "O77": 2.35}, "iao_charge": 1.21, "iao_charge_in_the_clean_stack": 1.23}, {"atom": "O65", "bonds_angstrom": {"Ga19": 1.808, "Zn46": 1.897, "In35": 2.231, "Zn55": 2.271}, "bond_angles_degrees": [95.0, 95.0, 103.1, 112.2, 125.9, 126.9], "iao_charge": -0.98, "iao_charge_in_the_clean_stack": -0.95}], "new_bonds_angstrom": {"Ga9–O252": 1.96, "Ga15–O128": 2.21, "In21–O72": 2.31, "In37–O218": 2.36, "In39–O117": 2.22, "Zn46–O77": 2.03, "Zn46–O231": 2.15, "Zn49–O88": 2.08, "Zn51–O232": 2.19, "Zn55–O65": 2.27, "O86–Al185": 2.15, "O89–N271": 1.32, "O97–Al160": 1.8, "O108–Al166": 1.92, "O125–Al142": 1.98, "O135–N271": 1.42, "Al146–O213": 2.13, "Al160–O222": 1.84, "Al165–O269": 1.94, "Al177–O197": 1.88, "Al187–O249": 1.85}, "broken_bonds_angstrom": {"Ga5–O135": 2.43, "Ga9–O89": 3.52, "Ga9–O97": 2.55, "In22–O65": 3.5, "In37–O100": 2.73, "In39–O72": 3.25, "Zn46–O92": 4.02, "Zn46–O136": 3.38, "Zn49–O80": 2.69, "Zn51–O252": 2.42, "O89–Al143": 2.71, "O89–Al160": 2.62, "O97–Al187": 3.12, "Al142–O197": 3.02, "Al162–O269": 3.07, "Al165–O222": 2.87}, "largest_move_of_a_host_atom_angstrom": {"within 5 Å": 1.64, "beyond": 1.66}, "hirshfeld_spins": {"N271": 0.63, "O89": 0.19}, "hyperfine_couplings_MHz": [{"atom": "N271", "isotope": "N-14", "isotropic": 42.1, "principal_values": [-2.6, 0.0, 128.9]}, {"atom": "Ga5", "isotope": "Ga-69", "isotropic": 91.6, "principal_values": [86.8, 88.0, 99.8]}, {"atom": "O89", "isotope": "O-17", "isotropic": -20.1, "principal_values": [-85.7, 11.3, 14.1]}, {"atom": "O135", "isotope": "O-17", "isotropic": -6.9, "principal_values": [-34.1, 5.4, 8.0]}], "localised_orbitals": [{"eV": -0.09, "spin": "up", "filling": 1.0, "share_on_the_near_atoms": 0.76, "largest_shares": {"N271": 0.4, "O89": 0.21, "O135": 0.09, "O246": 0.06}}, {"eV": 3.88, "spin": "down", "filling": 0.0, "share_on_the_near_atoms": 0.67, "largest_shares": {"N271": 0.42, "O89": 0.11}}], "included_correction_for_periodic_images_eV": 0.83, "near_atoms_angstrom": {"N271": [0.33, -0.58, 1.61], "O139": [-1.43, 1.35, -0.99], "Al151": [-0.21, 1.06, -2.3], "O255": [-0.73, -2.09, -1.29], "Al166": [-1.28, 2.23, 0.49], "O135": [0.32, 0.41, 2.63], "O89": [1.14, 2.08], "O208": [0.36, 2.6, 1.07], "O236": [1.09, 2.08, -1.62], "O217": [0.79, -0.34, -2.72], "Al181": [1.52, 1.54, 1.9], "O194": [2.68, 0.56, 1.04], "O244": [2.36, -1.99, -0.9], "Al175": [-2.19, -1.35, -2.01], "Al160": [3.09, -1.03, 0.4], "O209": [-2.38, 1.83, 1.74], "O125": [-1.9, 0.14, -3.05], "In32": [-1.68, 0.88, 3.7], "Ga5": [0.54, -1.64, 3.93], "O257": [-1.25, -1.26, 3.94], "O97": [4.04, -2.45, 0.94], "Al165": [4.08, -3.01, -0.89], "O96": [0.84, -3.52, 3.79], "O92": [2.5, -4.54, 2.01], "O93": [3.96, -1.88, 3.74], "O121": [1.33, -1.13, 5.53], "Zn46": [1.67, 3.48, 4.57], "Zn55": [-1.58, 4.81, 3.35], "Ga9": [3.72, -3.64, 3.18], "Al170": [-5.25, -2.93, 1.28], "O65": [0.14, 4.58, 4.81], "In35": [-0.92, 3.16, 6.15], "Ga19": [0.59, -4.71, 5.18], "O231": [1.18, 2.77, 6.54], "O77": [3.57, 3.63, 5.24], "O252": [5.45, -4.21, 2.47], "O128": [4.16, -4.51, 4.75], "O131": [1.9, -4.94, 6.45], "In22": [2.58, 4.18, 7.29], "O203": [3.79, 3.35, 8.66], "O64": [1.45, 5.1, 8.77]}}, {"charge": "+3", "net_spin_moment_mu_B": 2, "atoms": [{"atom": "N271", "bonds_angstrom": {"O135": 1.242, "Al160": 1.953}, "bond_angles_degrees": [107.1], "iao_charge": -0.09}, {"atom": "O135", "bonds_angstrom": {"N271": 1.242, "In32": 2.334}, "bond_angles_degrees": [117.3], "iao_charge": -0.24, "iao_charge_in_the_clean_stack": -0.86}, {"atom": "Ga5", "bonds_angstrom": {"O257": 1.827, "O121": 1.847, "O96": 1.868, "O89": 2.011}, "bond_angles_degrees": [75.2, 106.7, 111.4, 112.1, 120.8, 122.6], "iao_charge": 1.09, "iao_charge_in_the_clean_stack": 1.09}, {"atom": "In22", "bonds_angstrom": {"O203": 2.053, "O231": 2.056, "O131": 2.111, "O64": 2.155, "O77": 2.231}, "iao_charge": 1.26, "iao_charge_in_the_clean_stack": 1.23}, {"atom": "O65", "bonds_angstrom": {"Ga19": 1.805, "Zn46": 1.939, "In35": 2.234}, "bond_angles_degrees": [100.2, 118.8, 138.6], "iao_charge": -0.99, "iao_charge_in_the_clean_stack": -0.95}, {"atom": "In25", "bonds_angstrom": {"O106": 2.102, "O225": 2.136, "O122": 2.221, "O229": 2.272}, "bond_angles_degrees": [78.2, 87.0, 90.4, 113.4, 119.1, 125.5], "iao_charge": 1.34, "iao_charge_in_the_clean_stack": 1.31}, {"atom": "O117", "bonds_angstrom": {"Ga8": 1.868, "In39": 2.2, "In31": 2.368}, "bond_angles_degrees": [85.5, 110.0, 126.3], "iao_charge": -0.82, "iao_charge_in_the_clean_stack": -0.82}, {"atom": "In37", "bonds_angstrom": {"O203": 2.062, "O261": 2.116, "O242": 2.125, "O68": 2.221, "O218": 2.417}, "iao_charge": 1.21, "iao_charge_in_the_clean_stack": 1.18}], "new_bonds_angstrom": {"In21–O72": 2.33, "In37–O218": 2.42, "In39–O117": 2.2, "O86–Al185": 1.97, "O108–Al166": 1.92, "O135–N271": 1.24, "Al160–N271": 1.95, "Al162–O239": 2.09, "Al181–O267": 1.9, "Al187–O249": 2.1}, "broken_bonds_angstrom": {"Ga5–O135": 2.82, "In22–O65": 3.17, "In25–O117": 2.51, "In37–O100": 2.8, "In39–O72": 3.24, "O135–Al181": 2.43, "Al152–O267": 2.89}, "largest_move_of_a_host_atom_angstrom": {"within 5 Å": 1.09, "beyond": 0.66}, "hirshfeld_spins": {"O135": 0.6}, "hyperfine_couplings_MHz": [{"atom": "O135", "isotope": "O-17", "isotropic": -26.9, "principal_values": [-66.5, -43.3, 29.2]}, {"atom": "Al160", "isotope": "Al-27", "isotropic": 46.6, "principal_values": [39.7, 40.1, 59.8]}, {"atom": "N271", "isotope": "N-14", "isotropic": 34.1, "principal_values": [-0.9, 47.0, 56.3]}, {"atom": "In32", "isotope": "In-115", "isotropic": 36.0, "principal_values": [32.0, 32.3, 43.8]}], "localised_orbitals": [{"eV": 2.58, "spin": "down", "filling": 0.0, "share_on_the_near_atoms": 0.97, "largest_shares": {"N271": 0.51, "O135": 0.28}}, {"eV": 3.37, "spin": "down", "filling": 0.0, "share_on_the_near_atoms": 0.92, "largest_shares": {"N271": 0.55, "O135": 0.24}}], "included_correction_for_periodic_images_eV": 0.58}, {"charge": "+2", "net_spin_moment_mu_B": 1, "atoms": [{"atom": "N271", "bonds_angstrom": {"O135": 1.406, "Al160": 1.944, "Al166": 1.974}, "bond_angles_degrees": [98.7, 100.3, 143.1], "iao_charge": -0.29}, {"atom": "Ga5", "bonds_angstrom": {"O257": 1.838, "O121": 1.869, "O96": 1.897, "O89": 1.984}, "bond_angles_degrees": [76.1, 104.1, 108.3, 108.6, 123.5, 125.2], "iao_charge": 1.09, "iao_charge_in_the_clean_stack": 1.09}, {"atom": "O135", "bonds_angstrom": {"N271": 1.406, "Al181": 1.857, "In32": 2.404}, "bond_angles_degrees": [92.9, 108.4, 126.5], "iao_charge": -0.47, "iao_charge_in_the_clean_stack": -0.86}, {"atom": "In22", "bonds_angstrom": {"O231": 2.061, "O203": 2.066, "O131": 2.131, "O64": 2.155, "O77": 2.223}, "iao_charge": 1.25, "iao_charge_in_the_clean_stack": 1.23}, {"atom": "O65", "bonds_angstrom": {"Ga19": 1.806, "Zn46": 1.955, "In35": 2.24}, "bond_angles_degrees": [98.6, 120.3, 139.7], "iao_charge": -0.99, "iao_charge_in_the_clean_stack": -0.95}, {"atom": "In37", "bonds_angstrom": {"O203": 2.064, "O261": 2.109, "O242": 2.121, "O68": 2.215, "O218": 2.424}, "iao_charge": 1.21, "iao_charge_in_the_clean_stack": 1.18}, {"atom": "O100", "bonds_angstrom": {"Ga15": 1.807, "Zn57": 2.024, "Zn45": 2.037}, "bond_angles_degrees": [99.7, 102.4, 139.3], "iao_charge": -1.06, "iao_charge_in_the_clean_stack": -1.0}, {"atom": "In39", "bonds_angstrom": {"O102": 2.064, "O70": 2.1, "O218": 2.107, "O261": 2.203, "O117": 2.224}, "iao_charge": 1.24, "iao_charge_in_the_clean_stack": 1.25}], "new_bonds_angstrom": {"In21–O72": 2.36, "In37–O218": 2.42, "In39–O117": 2.22, "O86–Al185": 2.15, "O135–N271": 1.41, "Al160–N271": 1.94, "Al166–N271": 1.97, "Al187–O249": 2.13}, "broken_bonds_angstrom": {"Ga5–O135": 2.48, "In22–O65": 3.15, "In37–O100": 2.9, "In39–O72": 3.24}, "largest_move_of_a_host_atom_angstrom": {"within 5 Å": 0.77, "beyond": 0.7}, "hirshfeld_spins": {"N271": 0.69, "O135": 0.15}, "hyperfine_couplings_MHz": [{"atom": "N271", "isotope": "N-14", "isotropic": 41.0, "principal_values": [-0.4, 0.7, 122.8]}, {"atom": "O135", "isotope": "O-17", "isotropic": -20.4, "principal_values": [-73.6, 3.8, 8.4]}, {"atom": "Al181", "isotope": "Al-27", "isotropic": 30.1, "principal_values": [27.3, 28.4, 34.5]}, {"atom": "Al160", "isotope": "Al-27", "isotropic": -24.8, "principal_values": [-26.8, -25.6, -21.8]}], "localised_orbitals": [{"eV": 2.27, "spin": "down", "filling": 0.0, "share_on_the_near_atoms": 0.98, "largest_shares": {"N271": 0.67, "O135": 0.14}}], "included_correction_for_periodic_images_eV": 0.32}, {"charge": "+1", "net_spin_moment_mu_B": 0, "atoms": [{"atom": "N271", "bonds_angstrom": {"O135": 1.57, "Al160": 1.853}, "bond_angles_degrees": [97.8, 101.7, 138.9], "iao_charge": -0.7}], "new_bonds_angstrom": {"O135–N271": 1.57, "Al160–N271": 1.85}, "largest_move_of_a_host_atom_angstrom": {"within 5 Å": 0.61, "beyond": 0.1}, "localised_orbitals": [{"eV": 0.38, "spin": "both", "filling": 1.0, "share_on_the_near_atoms": 0.96, "largest_shares": {"N271": 0.67, "O135": 0.1}}], "included_correction_for_periodic_images_eV": 0.08}, {"charge": "0", "net_spin_moment_mu_B": 1, "atoms": [{"atom": "N271", "bonds_angstrom": {"Al160": 1.851, "Al166": 1.878, "Al151": 2.024}, "bond_angles_degrees": [87.2, 123.3, 138.2], "iao_charge": -0.75}, {"atom": "O82", "bonds_angstrom": {"Al172": 1.885, "Al153": 1.963, "Al171": 2.004, "Al176": 2.141}, "bond_angles_degrees": [86.2, 91.1, 92.4, 93.2, 95.3, 176.4], "iao_charge": -0.87, "iao_charge_in_the_clean_stack": -0.87}, {"atom": "Al149", "bonds_angstrom": {"O105": 1.732, "O204": 1.754, "O130": 1.771, "O134": 1.785}, "bond_angles_degrees": [90.5, 99.4, 108.0, 115.9, 117.9, 123.3], "iao_charge": 1.31, "iao_charge_in_the_clean_stack": 1.29}, {"atom": "Al141", "bonds_angstrom": {"O111": 1.825, "O233": 1.84, "O211": 1.865, "O108": 1.922, "O139": 2.01}, "iao_charge": 1.3, "iao_charge_in_the_clean_stack": 1.31}, {"atom": "O219", "bonds_angstrom": {"Al159": 1.812, "Al145": 1.885, "Al150": 1.949}, "bond_angles_degrees": [94.2, 94.2, 128.8], "iao_charge": -0.89, "iao_charge_in_the_clean_stack": -0.88}, {"atom": "Al151", "bonds_angstrom": {"O217": 1.8, "O236": 1.814, "O139": 1.919, "O125": 1.922, "N271": 2.024}, "iao_charge": 1.27, "iao_charge_in_the_clean_stack": 1.32}, {"atom": "O233", "bonds_angstrom": {"Al147": 1.775, "Al141": 1.84, "Al150": 1.852}, "bond_angles_degrees": [107.2, 108.4, 130.4], "iao_charge": -0.87, "iao_charge_in_the_clean_stack": -0.84}], "new_bonds_angstrom": {"O82–Al176": 2.14, "O86–Al185": 2.28, "O139–Al141": 2.01, "Al151–N271": 2.02, "Al160–N271": 1.85, "Al166–N271": 1.88, "Al187–O249": 2.06}, "broken_bonds_angstrom": {"O82–Al149": 2.62, "Al141–O219": 2.34, "Al151–O233": 2.51}, "largest_move_of_a_host_atom_angstrom": {"within 5 Å": 0.51, "beyond": 0.3}, "hirshfeld_spins": {"N271": 0.75}, "hyperfine_couplings_MHz": [{"atom": "N271", "isotope": "N-14", "isotropic": 28.9, "principal_values": [-10.9, -10.1, 107.7]}, {"atom": "Al160", "isotope": "Al-27", "isotropic": -39.1, "principal_values": [-41.1, -40.5, -35.6]}, {"atom": "O255", "isotope": "O-17", "isotropic": -20.7, "principal_values": [-38.5, -11.8, -11.7]}, {"atom": "Al166", "isotope": "Al-27", "isotropic": -27.1, "principal_values": [-30.0, -28.4, -22.8]}], "localised_orbitals": [{"eV": 3.57, "spin": "down", "filling": 0.0, "share_on_the_near_atoms": 0.94, "largest_shares": {"N271": 0.7}}], "included_correction_for_periodic_images_eV": -0.01}, {"charge": "−1", "net_spin_moment_mu_B": 0, "atoms": [{"atom": "N271", "bonds_angstrom": {"Al160": 1.784, "Al166": 1.794, "Al151": 1.895}, "bond_angles_degrees": [87.8, 117.5, 135.1], "iao_charge": -1.16}, {"atom": "Al141", "bonds_angstrom": {"O111": 1.829, "O233": 1.831, "O211": 1.894, "O108": 1.921, "O139": 1.985}, "iao_charge": 1.3, "iao_charge_in_the_clean_stack": 1.31}, {"atom": "O219", "bonds_angstrom": {"Al159": 1.813, "Al145": 1.877, "Al150": 1.957}, "bond_angles_degrees": [94.3, 94.3, 128.7], "iao_charge": -0.9, "iao_charge_in_the_clean_stack": -0.88}, {"atom": "Al151", "bonds_angstrom": {"O217": 1.803, "O236": 1.825, "N271": 1.895, "O139": 1.956, "O125": 2.013}, "iao_charge": 1.25, "iao_charge_in_the_clean_stack": 1.32}, {"atom": "O233", "bonds_angstrom": {"Al147": 1.752, "Al141": 1.831, "Al150": 1.833}, "bond_angles_degrees": [107.4, 110.4, 133.3], "iao_charge": -0.89, "iao_charge_in_the_clean_stack": -0.84}], "new_bonds_angstrom": {"O139–Al141": 1.98, "Al151–N271": 1.9, "Al160–N271": 1.78, "Al166–N271": 1.79, "Al187–O249": 2.04}, "broken_bonds_angstrom": {"Al141–O219": 2.34, "Al151–O233": 2.76}, "largest_move_of_a_host_atom_angstrom": {"within 5 Å": 0.7, "beyond": 0.3}, "localised_orbitals": [{"eV": 0.74, "spin": "both", "filling": 1.0, "share_on_the_near_atoms": 0.92, "largest_shares": {"N271": 0.55}}, {"eV": 1.9, "spin": "both", "filling": 1.0, "share_on_the_near_atoms": 0.95, "largest_shares": {"N271": 0.69}}], "included_correction_for_periodic_images_eV": 0.07}], "higher_forms_with_the_passivant": {"charge +5": {"HSE06": [{"eV_higher": 2.38, "net_spin_moment_mu_B": 0, "new_bonds_angstrom": {"In21–O72": 2.32, "In37–O218": 2.44, "In39–O117": 2.26, "Zn46–O77": 2.1, "Zn55–O65": 2.26, "O108–Al166": 1.95, "O135–N271": 1.16, "O139–Al175": 2.05, "Al160–N271": 2.05, "Al162–O239": 1.94, "Al165–O269": 1.95, "Al167–O200": 2.27, "Al181–O267": 1.85, "Al190–O211": 1.88, "O255–N271": 1.36}, "broken_bonds_angstrom": {"Ga5–O135": 3.35, "In22–O65": 3.31, "In32–O135": 3.01, "In37–O100": 2.76, "In39–O72": 3.25, "Zn46–O136": 3.04, "O135–Al181": 3.49, "O139–Al142": 3.08, "Al145–O211": 2.78, "Al152–O267": 3.05, "Al161–O255": 3.18, "Al162–O269": 2.85, "Al168–O250": 2.49}}]}, "charge +1": {"HSE06": [{"eV_higher": 0.06, "net_spin_moment_mu_B": 0, "new_bonds_angstrom": {"Al151–N271": 2.14, "Al160–N271": 1.92, "Al165–O269": 1.98, "Al166–N271": 1.98, "O255–N271": 1.53}, "broken_bonds_angstrom": {"O79–Al174": 2.4, "Al151–O233": 2.64, "Al161–O255": 3.21, "Al162–O269": 2.74}}], "r²SCAN": [{"eV_higher": 0.03, "net_spin_moment_mu_B": 0, "new_bonds_angstrom": {"Al151–N271": 2.14, "Al160–N271": 1.92, "Al165–O269": 1.98, "Al166–N271": 1.98, "O255–N271": 1.56}, "broken_bonds_angstrom": {"O79–Al174": 2.44, "Al150–O236": 2.37, "Al151–O233": 2.62, "Al161–O255": 3.19, "Al162–O269": 2.74}}, {"eV_higher": 0.16, "net_spin_moment_mu_B": 2, "new_bonds_angstrom": {"Al160–N271": 1.88, "Al166–N271": 1.91}}, {"eV_higher": 0.64, "net_spin_moment_mu_B": 0, "new_bonds_angstrom": {"O82–Al176": 2.13, "O86–Al185": 2.05, "O108–Al166": 1.88, "O139–Al141": 1.97, "Al151–N271": 1.96, "Al160–N271": 1.87, "Al187–O249": 2.14, "O255–N271": 1.61}, "broken_bonds_angstrom": {"O79–Al174": 2.56, "O82–Al149": 2.68, "O139–Al142": 2.29, "Al151–O233": 2.78, "Al161–O255": 2.72}}, {"eV_higher": 1.65, "net_spin_moment_mu_B": 0, "new_bonds_angstrom": {"Ga9–O96": 2.17, "In39–O117": 2.29, "O89–N271": 1.65, "Al160–N271": 1.85, "Al165–O269": 1.99, "Al166–N271": 2.02, "Al191–N271": 2.26}, "broken_bonds_angstrom": {"Ga9–O89": 3.17, "In22–O65": 2.95, "In39–O72": 3.12, "O89–Al143": 2.62, "Al162–O269": 2.6}}]}, "charge 0": {"r²SCAN": [{"eV_higher": 0.13, "net_spin_moment_mu_B": 1, "new_bonds_angstrom": {"Al160–N271": 1.81, "Al166–N271": 1.83}}]}, "charge −1": {"HSE06": [{"eV_higher": 0.04, "net_spin_moment_mu_B": 0, "new_bonds_angstrom": {"Ga5–O118": 2.21, "Ga5–N271": 1.9, "Ga9–O96": 1.99, "Al160–N271": 1.81, "Al166–N271": 1.82}, "broken_bonds_angstrom": {"Ga5–O96": 2.91, "Ga9–O97": 2.78, "Al165–O222": 2.64}}], "r²SCAN": [{"eV_higher": 0.08, "net_spin_moment_mu_B": 0, "new_bonds_angstrom": {"Ga5–O118": 2.2, "Ga5–N271": 1.9, "Ga9–O96": 2.0, "Al160–N271": 1.81, "Al166–N271": 1.82, "Al170–O222": 2.27}, "broken_bonds_angstrom": {"Ga5–O96": 2.87, "Ga5–O121": 3.64, "Ga9–O97": 2.79, "Al165–O222": 2.67}}, {"eV_higher": 0.43, "net_spin_moment_mu_B": 0, "new_bonds_angstrom": {"Al160–N271": 1.8, "Al166–N271": 1.82, "Al191–N271": 2.05}}]}}, "charges_tried_and_not_held_with_the_passivant": {"r²SCAN": {"+3": "a hole lay in the stack's own filled states, wholly or in part"}}, "run_times": ["r²SCAN relaxation in our DFT code, 45 runs (269 to 270 atoms): 67 to 1,493 s each on 16 vCPUs (AMD EPYC, Intel Xeon, Intel Xeon 6975P-C).", "search of the defect's forms with the learned potential PET-MAD, 4 runs (269 to 270 atoms): 261 to 518 s each on 16 vCPUs (AMD EPYC).", "r²SCAN single point with a search for lower states in our DFT code, 8 runs (269 to 270 atoms): 122 to 356 s each on 16 vCPUs (AMD EPYC, Intel Xeon).", "r²SCAN rough single points on the proposed forms in our DFT code, 8 runs (269 to 270 atoms): 30 to 308 s each on 16 vCPUs (AMD EPYC, AMD EPYC 9755, Intel Xeon).", "relaxations with a learned potential, and not DFT, 14 runs (269 to 270 atoms): 7 to 19 s each on one shared H100.", "HSE06 relaxation in our DFT code (270 atoms): 19 s on one H200.", "HSE06 single point with a search for lower states in our DFT code, 4 runs (269 to 270 atoms): 35 to 40 s each on one H200.", "HSE06 relaxation in our DFT code, 9 runs (269 to 270 atoms): 197 to 4,592 s each on 16 vCPUs (AMD EPYC, Intel Xeon, Intel Xeon 6975P-C).", "HSE06 relaxation in our DFT code, 5 runs (269 to 270 atoms): 663 to 3,638 s each on 32 vCPUs (AMD EPYC, Intel Xeon).", "HISS single point with a search for lower states in our DFT code, 3 runs (269 atoms): 51 to 60 s each on one H200.", "HISS single point with a search for lower states in our DFT code, 3 runs (270 atoms): 52 to 63 s each on one H100.", "TASK single point with a search for lower states in our DFT code, 9 runs (269 to 270 atoms): 129 to 628 s each on 16 vCPUs (AMD EPYC, Intel Xeon).", "HSE06 single point with a search for lower states in our DFT code, 8 runs (270 atoms): 38 to 105 s each on one H100.", "HSE06 relaxation in our DFT code, 2 runs (270 atoms): 13 to 41 s each on one H100.", "HISS single point with a search for lower states in our DFT code, 5 runs (270 atoms): 752 to 2,434 s each on 32 vCPUs (AMD EPYC, Intel Xeon).", "TASK single point with a search for lower states in our DFT code, 2 runs (270 atoms): 13 to 15 s each on one H100."]}